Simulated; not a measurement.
{"formula": "Rb2AlH2F3", "space_group": "Cmmm", "property": "refractive index and optical absorption", "method": {"name": "r²SCAN by independent particles, moved to HSE06's gap, without excitons, local fields, phonons or spin–orbit coupling", "program": "dft", "known_error": "In our tests on 54 crystals with direct gaps over 1.2 eV, it missed the refractive index measured below the gap by 3% on average, while Abbe numbers were about a quarter too high, and absorption near the edge was often only half the measured."}, "notes": ["The onsets rest on HSE06's gap, which is too narrow in such halides, and leave out excitons, which lower a real edge and so take back part of that error. In our tests on five, that gap lay from 1.5 eV under the measured edge of absorption to 0.3 above it.", "The remaining notes are on the crystal's structure and ground state.", "The gap in r²SCAN is typically 20 to 30% too narrow, by our tests."], "values": {"refractive_index_at_long_wavelengths": 1.45, "electronic_permittivity": 2.11, "refractive_index_at_589_nm": 1.46, "refractive_index_at_589_nm_by_polarisation": {"along a": 1.47, "along b": 1.46, "along c": 1.46}, "birefringence_at_long_wavelengths": 0.014, "birefringence_at_589_nm": 0.017, "abbe_number": 55, "onset_of_direct_absorption_at_1_per_μm_eV": 5.79, "onset_above_band_gap_eV": 0.04, "onset_of_direct_absorption_at_10_per_μm_eV": 6.91, "direct_absorption_at_589_nm_per_μm": 0, "efficiency_of_an_ideal_solar_cell_0.5_μm_thick_by_direct_absorption_percent": 0.0}, "structure": {"cell": {"a": 8.458, "b": 8.938, "c": 3.818}, "sites": [["Rb", "4e", 0.25, 0.25, 0], ["Al", "2c", 0.5, 0, 0.5], ["H", "4h", 0.2994, 0, 0.5], ["F", "2b", 0.5, 0, 0], ["F", "4j", 0, 0.2963, 0.5]], "relaxed_in": "r²SCAN", "starting_structure": "a calculated one, made by putting other elements into a structure from the Materials Project or the Crystallography Open Database and relaxing it with the learned potential PET-OMat"}, "ground_state": {"method": "r²SCAN", "program": "dft", "energy_above_hull_meV_per_atom": 27, "magnetic_order": "none"}, "notes_on_the_results": {"notes": ["Every transition is moved up by 0.74 eV, which makes the least direct gap 5.75 eV, as in HSE06. That is also its band gap.", "The transition across r²SCAN's least direct gap, at Γ, is weak: its Kane energy 2|p|²/m is 0.51 eV, as a mean over polarisations (1.5 along a, 0.00 along b and 0.00 along c). The first transition at that point whose mean Kane energy is 1 eV or more lies 2.49 eV higher.", "Some polarisation reaches 1 per μm at 5.75 eV, and at 6.88 eV all of them do, a spread of 1.13 eV. By axis, it is first reached at 5.75 eV along a, 6.88 eV along b and 6.34 eV along c.", "Up to 13 eV, the mean ε₂, smoothed by 0.1 eV, has 5 peaks, of which the lowest in energy and the most prominent are 1.3 at 7.1 eV, 1.8 at 8.4 eV, 1.5 at 9.8 eV and 1.2 at 12.2 eV."]}, "run_times": {"this_property": ["HSE06 single point with band energies (8 atoms, 45 k-points, bands at 7 k-points): 10 s on 16 vCPUs (Intel Xeon).", "r²SCAN single point with independent-particle optics (8 atoms, 128 k-points, 52 bands, k·p interpolation between the k-points): 45 s on 4 vCPUs (Intel Xeon).", "r²SCAN single point with independent-particle optics (8 atoms, 128 k-points, 1 k-point for the optics, 18 empty bands): 15 s on 4 vCPUs (Intel Xeon).", "Together these used 6.7 vCPU-minutes."]}}